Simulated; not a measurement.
{"material": "Ti₃Au on GaN(10-10)", "family": "contacts to nitride semiconductors", "design": {"semiconductor": "GaN", "face": "(10-10)", "contact": "Ti3Au"}, "name": "Ti₃Au on GaN(10-10)", "semiconductor": "GaN", "semiconductor_face": "(10-10)", "contact": "Ti3Au", "contact_structure": "relaxed from COD 1510314", "contact_space_group": "Pm-3n", "spin": "none, so any magnetic order is left out", "terminating_element": null, "segregated_element": null, "method": "Periodic cells of alternating semiconductor and contact, each with two interfaces and its own orientation of the contact, which takes the strain. The learned potential PET-MAD chose each cell's endings and arrangement. Our DFT code then relaxed all but the semiconductor's middle in r²SCAN (PAW, 480 eV). A barrier joins r²SCAN's Fermi level to the bulk's HSE06 band edges through the electrostatic potential in that middle, with spin–orbit coupling in the valence edge. It and the interface energy are means of the cell's two interfaces. The interface energy is against the bulk semiconductor and the strained contact, whose strain energy is the learned potential's, at the chemical potentials given, which are in the middle of any range that is left free, and against the pure element for any added atoms. That with no reservoir has each cell at the potentials that favour it least, of those that the two crystals allow. A relaxation has settled once its forces are under 0.12 eV/Å and the next step promises under 0.03 eV, or once they are under 0.35 eV/Å and two steps have gained under 0.03 eV.", "check_against_measurements": {"summary": "This method failed its comparison with measurements on such contacts. Against published electron barriers of 13 contacts on GaN and AlN, it was 1.16 eV off (root mean square), though studies of n-type and p-type layers differ by more than that among themselves. Within one study, the difference between two contacts was 1.00 eV off, which is worse than the 0.42 eV of predicting none. AlGaN₂, BN, most compounds and interface energies are unchecked. That comparison came before the search was made to favour stoichiometric faces, and a rerun of most of its cases was still worse than predicting none. The calculated gaps of GaN and AlN are 3.15 and 5.61 eV, against a measured 3.43 (Liu et al., MRS Proceedings) and 6.02 (Physical Review B 82, 075208, 2010). So these values are this method's, and aren't known to be a real contact's.", "properties": {}}, "notes": ["with one cell, the barrier is that of the arrangement found, and another search could give a different one", "every interface is clean and at 0 K; the search lets the outer 3 to 4 Å of each crystal mix, which for a reactive metal can take up most or all of the contact, as that may be only 11 Å thick", "the search is short and can miss the lowest arrangement, and the barriers have no image lowering or band bending", "the k-mesh is shifted to leave out the zone's centre, so states at a band's very edge aren't sampled; a negative barrier means that the Fermi level lies in the band, and its size is rough", "VASP supplied the band edges' small steps from the k-mesh to the true extrema, and the spin–orbit shift", "in choosing the cells, any more or less N than a stoichiometric face has was priced at whichever end of the semiconductor's range of chemical potentials favours it least"], "electron_barrier_eV": 1.07, "hole_barrier_eV": 2.09, "hse06_band_gap_eV": 3.15, "interface_energy_J_per_m2": 0.07, "interface_energy_with_no_reservoir_J_per_m2": 0.28, "values_are": "means over the cells", "cells_without_a_result": 0, "barrier_standard_error_eV": 0.41, "barrier_standard_error_is": "from the difference between a cell's two interfaces", "chemical_potentials_against_the_elements_eV": {"Ga": -0.65, "N": -0.65, "Ti": -0.27, "Au": -0.8}, "cells": [{"contact_face": "(100)", "contact_strains_percent": [2.2, -5.9], "area_angstrom2": 49.7, "formula": "Au11Ga49N49Ti38", "electron_barrier_eV": 1.07, "hole_barrier_eV": 2.09, "interface_energy_J_per_m2": 0.07, "rough_electron_barriers_at_the_semiconductors_upper_and_lower_faces_from_the_field_in_its_middle_eV": [1.48, 0.65], "k_mesh": [6, 4, 1], "largest_force_eV_per_angstrom": 0.115, "relaxation_settled": true, "thickest_mixed_layer_angstrom": 1.4, "contact_atoms": 49, "contact_atoms_over_3.6_angstrom_from_the_semiconductors": 30, "structure_from_the_learned_potential": {"lattice_angstrom": [[0.0, 5.194, 0.0], [-9.565, 0.0, 0.0], [-4.254, -2.344, 39.285]], "species": ["Ti", "Ti", "Ti", "Ti", "Au", "Au", "Ti", "N", "Ti", "Ga", "Ti", "Ti", "Ti", "N", "Ga", "N", "N", "Ga", "Ga", "Ga", "N", "Ga", "N", "Ga", "N", "N", "N", "N", "Ga", "Ga", "Ga", "Ga", "N", "Ga", "N", "Ga", "N", "Ga", "N", "Ga", "N", "Ga", "N", "Ga", "N", "Ga", "N", "Ga", "N", "Ga", "N", "Ga", "N", "Ga", "N", "Ga", "N", "Ga", "N", "Ga", "N", "Ga", "N", "Ga", "N", "Ga", "N", "Ga", "N", "Ga", "N", "Ga", "N", "Ga", "N", "Ga", "N", "Ga", "N", "Ga", "Ga", "Ga", "N", "N", "N", "N", "N", "Ga", "Ga", "Ga", "N", "Ga", "Ga", "N", "N", "N", "Ga", "Ga", "Ga", "N", "N", "N", "Ga", "N", "N", "Ga", "Ga", "N", "Ti", "Ti", "Ti", "Ga", "Au", "Ti", "Ti", "Ti", "Ti", "Au", "Au", "Ti", "Ti", "Ti", "Ti", "Ti", "Ti", "Ti", "Ti", "Au", "Au", "Ti", "Ti", "Au", "Au", "Ti", "Ti", "Ti", "Ti", "Ti", "Ti", "Ti", "Ti", "Ti", "Ti", "Au", "Au", "Ti", "Ti"], "cartesian_positions_angstrom": [[-6.974, 1.663, -13.323], [-2.182, 4.309, -13.134], [-2.11, 1.755, -13.112], [-6.832, 4.181, -13.124], [-4.558, 0.349, -13.054], [-9.279, 0.43, -12.974], [-9.07, 3.134, -11.826], [-7.028, 2.74, -11.676], [-4.921, 2.694, -11.592], [-1.96, 3.18, -10.852], [-7.683, 1.075, -10.323], [-1.415, 0.597, -10.281], [-4.616, 0.074, -10.253], [-6.331, 5.252, -9.331], [-6.462, 3.179, -9.261], [-9.378, 0.707, -9.225], [-3.072, 0.553, -9.171], [-9.417, 2.777, -9.202], [-3.587, 2.53, -9.17], [-9.534, 5.221, -7.376], [-3.232, 3.191, -7.368], [-3.162, 5.142, -7.333], [-0.01, 3.268, -7.359], [-6.367, 5.21, -7.31], [-6.38, 3.266, -7.274], [-4.762, 0.635, -6.45], [-1.575, 0.624, -6.457], [-7.962, 0.662, -6.445], [-1.61, 2.578, -6.466], [-7.974, 2.612, -6.425], [-4.803, 2.587, -6.398], [-4.781, -0.002, -4.582], [-4.783, 3.239, -4.589], [-1.588, -0.004, -4.594], [-1.598, 3.23, -4.63], [-7.971, 0.004, -4.586], [-7.978, 3.243, -4.599], [-6.377, 2.599, -3.682], [-6.377, 0.642, -3.682], [-3.188, 2.599, -3.682], [-3.188, 0.642, -3.682], [0.0, 2.599, -3.682], [0.0, 0.642, -3.682], [-3.188, 0.002, -1.841], [-3.188, 3.239, -1.841], [0.0, 0.002, -1.841], [0.0, 3.239, -1.841], [-6.377, 0.002, -1.841], [-6.377, 3.239, -1.841], [-4.783, 2.599, -0.92], [-4.783, 0.642, -0.92], [-1.594, 2.599, -0.92], [-1.594, 0.642, -0.92], [-7.971, 2.599, -0.92], [-7.971, 0.642, -0.92], [-1.594, 0.002, 0.92], [-1.594, 3.239, 0.92], [-7.971, 0.002, 0.92], [-7.971, 3.239, 0.92], [-4.783, 0.002, 0.92], [-4.783, 3.239, 0.92], [-3.188, 2.599, 1.841], [-3.188, 0.642, 1.841], [0.0, 2.599, 1.841], [0.0, 0.642, 1.841], [-6.377, 2.599, 1.841], [-6.377, 0.642, 1.841], [0.0, 0.002, 3.682], [0.0, 3.239, 3.682], [-6.377, 0.002, 3.682], [-6.377, 3.239, 3.682], [-3.188, 0.002, 3.682], [-3.188, 3.239, 3.682], [-1.594, 2.598, 4.592], [-1.595, 0.643, 4.592], [-7.97, 2.599, 4.596], [-7.969, 0.641, 4.603], [-4.782, 2.598, 4.596], [-4.786, 0.641, 4.603], [-1.594, 5.2, 6.425], [-4.785, 5.2, 6.441], [-7.968, 5.2, 6.441], [-1.594, 3.242, 6.43], [-7.969, 3.242, 6.439], [-4.783, 3.242, 6.439], [-3.19, 0.643, 7.34], [-9.564, 0.643, 7.341], [-0.004, 2.597, 7.342], [-3.183, 2.597, 7.342], [-6.376, 2.607, 7.346], [-6.377, 0.649, 7.383], [-3.122, 5.199, 9.183], [-0.065, 5.199, 9.184], [-0.015, 3.246, 9.186], [-3.172, 3.246, 9.186], [-6.376, 3.26, 9.203], [-6.376, 5.216, 9.226], [-4.76, 2.633, 10.067], [-7.991, 2.633, 10.068], [-4.745, 0.684, 10.092], [-1.594, 0.622, 10.106], [-8.008, 0.684, 10.092], [-1.593, 2.518, 10.082], [-4.721, 3.36, 11.9], [-8.026, 3.359, 11.9], [-8.284, 0.199, 11.917], [-4.469, 0.201, 11.917], [-1.59, 2.779, 12.036], [-6.374, 3.301, 12.912], [-3.132, 3.15, 13.047], [-0.049, 3.142, 13.048], [-1.595, 0.654, 13.031], [-6.376, 0.737, 13.532], [-3.944, 0.632, 14.513], [-8.809, 0.625, 14.513], [-1.597, 4.564, 15.571], [-1.595, 1.907, 15.646], [-4.009, 3.242, 15.77], [-8.749, 3.241, 15.774], [-6.381, 1.93, 15.973], [-6.379, 4.569, 15.973], [-3.962, 0.642, 17.103], [-8.8, 0.639, 17.102], [-5.177, 3.238, 18.438], [-0.404, 3.236, 18.329], [-2.788, 3.237, 18.332], [-7.58, 3.236, 18.438], [-1.598, 0.636, 18.337], [-6.379, 0.642, 18.46], [-3.993, 0.643, 19.713], [-8.766, 0.637, 19.706], [-3.985, 3.241, 20.986], [-8.774, 3.236, 20.983], [-1.595, 1.922, 20.923], [-6.382, 1.926, 21.03], [-1.598, 4.553, 20.94], [-6.379, 4.556, 21.031], [-3.98, 0.647, 22.256], [-8.781, 0.628, 22.254], [-5.17, 3.257, 23.624], [-0.395, 3.199, 23.545], [-2.794, 3.221, 23.547], [-7.587, 3.232, 23.602], [-1.586, 0.637, 23.528], [-6.391, 0.649, 23.59], [-3.999, 0.707, 24.855], [-8.764, 0.579, 24.94]]}, "structure_relaxed_in_r2scan": {"lattice_angstrom": [[0.0, 5.194, 0.0], [-9.565, 0.0, 0.0], [-4.198, -2.334, 39.255]], "species": ["Ti", "Ti", "Ti", "Ti", "Au", "Au", "Ti", "N", "Ti", "Ga", "Ti", "Ti", "Ti", "N", "Ga", "N", "N", "Ga", "Ga", "Ga", "N", "Ga", "N", "Ga", "N", "N", "N", "N", "Ga", "Ga", "Ga", "Ga", "N", "Ga", "N", "Ga", "N", "Ga", "N", "Ga", "N", "Ga", "N", "Ga", "N", "Ga", "N", "Ga", "N", "Ga", "N", "Ga", "N", "Ga", "N", "Ga", "N", "Ga", "N", "Ga", "N", "Ga", "N", "Ga", "N", "Ga", "N", "Ga", "N", "Ga", "N", "Ga", "N", "Ga", "N", "Ga", "N", "Ga", "N", "Ga", "Ga", "Ga", "N", "N", "N", "N", "N", "Ga", "Ga", "Ga", "N", "Ga", "Ga", "N", "N", "N", "Ga", "Ga", "Ga", "N", "N", "N", "Ga", "N", "N", "Ga", "Ga", "N", "Ti", "Ti", "Ti", "Ga", "Au", "Ti", "Ti", "Ti", "Ti", "Au", "Au", "Ti", "Ti", "Ti", "Ti", "Ti", "Ti", "Ti", "Ti", "Au", "Au", "Ti", "Ti", "Au", "Au", "Ti", "Ti", "Ti", "Ti", "Ti", "Ti", "Ti", "Ti", "Ti", "Ti", "Au", "Au", "Ti", "Ti"], "cartesian_positions_angstrom": [[-7.038, 1.621, -13.353], [-2.259, 4.272, -13.183], [-2.124, 1.7, -13.151], [-6.893, 4.124, -13.184], [-4.612, 0.296, -12.998], [-9.344, 0.394, -13.024], [-9.133, 3.122, -11.864], [-7.113, 2.702, -11.669], [-5.045, 2.685, -11.53], [-1.999, 3.165, -10.87], [-7.668, 1.123, -10.314], [-1.441, 0.591, -10.294], [-4.632, 0.098, -10.252], [-6.332, 5.231, -9.312], [-6.448, 3.148, -9.196], [-9.417, 0.706, -9.24], [-3.089, 0.513, -9.159], [-9.465, 2.782, -9.234], [-3.556, 2.515, -9.176], [-9.541, 5.226, -7.391], [-3.228, 3.186, -7.355], [-3.164, 5.132, -7.327], [-0.012, 3.275, -7.366], [-6.363, 5.215, -7.312], [-6.374, 3.273, -7.24], [-4.759, 0.639, -6.44], [-1.573, 0.63, -6.453], [-7.966, 0.668, -6.449], [-1.606, 2.582, -6.468], [-7.986, 2.617, -6.431], [-4.793, 2.587, -6.39], [-4.781, -0.003, -4.585], [-4.78, 3.242, -4.574], [-1.587, -0.004, -4.599], [-1.597, 3.232, -4.622], [-7.973, 0.005, -4.596], [-7.979, 3.246, -4.594], [-6.377, 2.599, -3.682], [-6.377, 0.642, -3.682], [-3.188, 2.599, -3.682], [-3.188, 0.642, -3.682], [0.0, 2.599, -3.682], [0.0, 0.642, -3.682], [-3.188, 0.002, -1.841], [-3.188, 3.239, -1.841], [0.0, 0.002, -1.841], [0.0, 3.239, -1.841], [-6.377, 0.002, -1.841], [-6.377, 3.239, -1.841], [-4.783, 2.599, -0.92], [-4.783, 0.642, -0.92], [-1.594, 2.599, -0.92], [-1.594, 0.642, -0.92], [-7.971, 2.599, -0.92], [-7.971, 0.642, -0.92], [-1.594, 0.002, 0.92], [-1.594, 3.239, 0.92], [-7.971, 0.002, 0.92], [-7.971, 3.239, 0.92], [-4.783, 0.002, 0.92], [-4.783, 3.239, 0.92], [-3.188, 2.599, 1.841], [-3.188, 0.642, 1.841], [0.0, 2.599, 1.841], [0.0, 0.642, 1.841], [-6.377, 2.599, 1.841], [-6.377, 0.642, 1.841], [0.0, 0.002, 3.682], [0.0, 3.239, 3.682], [-6.377, 0.002, 3.682], [-6.377, 3.239, 3.682], [-3.188, 0.002, 3.682], [-3.188, 3.239, 3.682], [-1.594, 2.6, 4.597], [-1.594, 0.647, 4.586], [-7.971, 2.599, 4.6], [-7.968, 0.644, 4.597], [-4.783, 2.599, 4.599], [-4.786, 0.644, 4.597], [-1.595, 5.205, 6.428], [-4.786, 5.203, 6.444], [-7.969, 5.203, 6.444], [-1.595, 3.249, 6.426], [-7.971, 3.247, 6.434], [-4.784, 3.247, 6.434], [-3.192, 0.652, 7.331], [-9.563, 0.652, 7.332], [-0.006, 2.604, 7.345], [-3.183, 2.604, 7.345], [-6.378, 2.609, 7.344], [-6.377, 0.653, 7.379], [-3.126, 5.211, 9.189], [-0.064, 5.212, 9.189], [-0.016, 3.259, 9.18], [-3.175, 3.259, 9.18], [-6.378, 3.259, 9.19], [-6.378, 5.213, 9.233], [-4.764, 2.623, 10.055], [-7.991, 2.623, 10.055], [-4.749, 0.679, 10.095], [-1.595, 0.647, 10.092], [-8.006, 0.68, 10.095], [-1.595, 2.539, 10.08], [-4.742, 3.326, 11.885], [-8.016, 3.326, 11.885], [-8.297, 0.163, 11.924], [-4.46, 0.162, 11.924], [-1.596, 2.92, 12.01], [-6.379, 3.284, 12.917], [-3.162, 3.035, 13.03], [-0.031, 3.038, 13.031], [-1.595, 0.532, 13.139], [-6.378, 0.726, 13.53], [-3.946, 0.556, 14.504], [-8.81, 0.561, 14.506], [-1.596, 4.483, 15.689], [-1.597, 1.832, 15.616], [-4.02, 3.182, 15.754], [-8.738, 3.183, 15.754], [-6.378, 1.878, 15.959], [-6.38, 4.539, 15.965], [-3.963, 0.591, 17.075], [-8.795, 0.592, 17.08], [-5.181, 3.194, 18.427], [-0.408, 3.183, 18.309], [-2.783, 3.184, 18.312], [-7.581, 3.193, 18.424], [-1.599, 0.589, 18.33], [-6.378, 0.598, 18.445], [-3.995, 0.597, 19.696], [-8.765, 0.596, 19.692], [-3.983, 3.201, 20.958], [-8.776, 3.193, 20.956], [-1.597, 1.871, 20.894], [-6.383, 1.884, 21.005], [-1.595, 4.513, 20.897], [-6.378, 4.518, 21.008], [-3.98, 0.624, 22.227], [-8.783, 0.577, 22.218], [-5.18, 3.23, 23.574], [-0.399, 3.145, 23.512], [-2.784, 3.189, 23.502], [-7.596, 3.186, 23.566], [-1.583, 0.587, 23.474], [-6.401, 0.61, 23.554], [-4.005, 0.697, 24.812], [-8.77, 0.519, 24.937]]}}], "notes_on_the_results": {"notes": ["the search could add or remove atoms at the chemical potentials given, as if from a reservoir, and the interface energy includes what that gained; had the two crystals been their only source, with pure elements left over, the same cells would give 0.28 J/m², or less if those elements reacted in turn"]}, "run_times": ["structure search with the learned potential PET-MAD (147 atoms): 561 s on 16 vCPUs (Intel Xeon).", "r²SCAN relaxation in our DFT code (147 atoms): 312 s on 16 vCPUs (AMD EPYC).", "r²SCAN single point in our DFT code (147 atoms): 2,153 s on 16 vCPUs (Intel Xeon)."]}